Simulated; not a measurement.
{"film": "amorphous In–Ga–Zn oxide (In:Ga:Zn = 3:1:1)", "defect": "one N in place of an O", "method": "Plane-wave PAW DFT in our DFT code, at the one k-point (¼, ¼, ¼) and at the film's own fixed lattice. r²SCAN found the structures, with the middle of a smooth cutoff at 330 eV in the searches and then at 540 eV. HSE06, DD-PBE0 and HISS are single points at those structures, at 510 eV. DD-PBE0 has 1/ε∞ = 0.26 of exact exchange, by the film's calculated ε∞, and HISS is a double range-separated hybrid. An even number of electrons was relaxed without spin, and then tested for a lower magnetic state in r²SCAN, but not in the hybrids. \"HSE06, relaxed\" is no single point, but has each structure converged again in HSE06. At each charge DFT relaxed starting structures about the site. Where a first round of those gave a form of the wanted sort, with an even number of electrons, a learned potential proposed more. The lowest form of that sort was taken, which needn't be the lowest in the cell. Where hops were searched, it then settled, step by step, into any lower minimum that it reaches with its charge kept, either over less than 0.2 eV or, if that minimum is no hop away, by a way no higher than its lowest hop. The film wasn't annealed about it. At −1 it's the ion N³⁻ at the chosen O's site, or within 2.5 Å of it. At 0 that N has one hole, and at +1 it's bonded to a neighbouring O, wherever the two then lie. A lone N with two holes, or one that is bonded to several O, wasn't searched. A single hole counts as trapped if two atoms have at least 0.45 of its spin in r²SCAN, by Hirshfeld's moments. r²SCAN tends to spread a hole, and to distort the film too little about it. It may find none where a hybrid would, and the hybrids' single points may bind one too weakly. That, or a missed form, would make the correlation energy U too low. A formation energy has the Fermi level at the same method's conduction edge, counts N from ½N₂ and O from ½O₂ at rest, and has Kumagai and Oba's correction for a charge's images. A level (q/q′) is the Fermi level at which those charges' lowest forms tie. Unless they say otherwise, levels are counted from the same method's conduction edge in the perfect cell, with its atoms at rest, so a positive one is in the band. The valence edge is that cell's highest filled level, and a level under it means that the holes would rather be in the band. Two charges' forms may lie at different places, and what is calculated from both then includes the energy of that move. A site that has no such form, as one that traps nothing, has no value. Two sites that lead to one form count once. Each quantity is over the sites that have it in all the methods shown, if there are at least four, and a method that lacks over a fifth of its sites isn't shown. Any groups are by the metals about the defect's anion, or for a level or a filling about the O that was taken out.", "film's_making": "The film is modelled by 8 cubic, periodic and stoichiometric cells of 168 atoms, with no surface and no hydrogen of their own. A learned potential cooled each from a melt, at 10 K/ps from 1,900 to 700 K, at no pressure. r²SCAN relaxed the cells to zero pressure, though a cube keeps a shear stress of about 1 GPa, and aged them: it put a vacancy (neutral, and +2) or a proton at each O, or a hydride beside each metal atom, relaxed, undid that and relaxed again, and kept any form that was over 0.04 eV lower with no O–O or metal–metal bond. A wider search can still find lower ones. A sputtered or ALD film isn't made so, and its structure may differ.", "known_errors": {"levels": "At 30 sites of ten such defects in three compositions, r²SCAN's search was repeated with up to twice the starts and other random shakes. Of their 55 forms, 51 kept their energy within 0.05 eV. The other four differed by 0.3 to 0.5 eV (20 to 35% of r²SCAN's mean gap), two each way, so a search can miss a lower form. In cells four times as large, relaxed again in r²SCAN at the lower cutoff and with no new search, 55 formation energies moved by 0.13 eV, and 39 levels by 0.12 (root mean squares; both about 9% of that gap). Those of charged added O, of two holes and of two trapped electrons moved by up to 0.5. At the same structures, 16 r²SCAN levels differed in VASP by 0.04 eV, and 47 formation energies by 0.08 (root mean squares; 3 and 6% of that gap). From each method's conduction edge, 27 two-electron levels of added O, and of N, F or Cl in an O's place, lay on average 0.60 eV higher in r²SCAN than in the RPA with G₀W₀'s edge, and 0.42 higher in HSE06 (20 and 14% of G₀W₀'s gap). DD-PBE0's and HISS's differed from the RPA's by 2 and 4% of it (root mean squares)."}, "lab_check": {"levels": "No energy or level of this defect in an amorphous film was compared with a measurement, so those and their trends with composition are unchecked. In crystals, the enthalpies of making Zn₃N₂, GaN and InN from their metals' oxides and N₂, with O₂ given off, were compared with measured ones, at 298 K and with r²SCAN's harmonic modes. HSE06's were 8% too low (0.39 eV for each N; a root mean square), which misses our bar of 0.2 eV, DD-PBE0's 8%, r²SCAN's 6% and HISS's 3%. HSE06's changes between metals were off by 22% of the measured changes, within our bar of 50%. In crystalline ZnO, the (0/−1) level's depth under the conduction edge was compared with a measured optical threshold. HSE06's was 45% too shallow (0.95 eV), which misses our bar of 0.3 eV, r²SCAN's 72%, DD-PBE0's 30% and HISS's 27%, though a threshold can overstate a level's depth. There HSE06 puts most of the neutral form's hole on N, as is observed. The level's change between oxides is unchecked. HSE06's gap of amorphous InGaZnO₄ is 21% under measured ones, and DD-PBE0's and HISS's are 8 to 9% over."}, "density_g/cm³": 6.27, "sites": "16 in 8 cells, each an O that was chosen at random, apart from its cell's others", "of_which_are_in_a_lower_form_of_their_cell,_to_which_the_defect_led,_and_needn't_be_typical": 1, "mean_gap_eV": {"r²SCAN": 1.17, "HSE06": 2.23, "DD-PBE0": 3.01, "HISS": 3.13, "HSE06, relaxed": 2.31}, "sites_with_a_form_from_r²SCAN's_search,_by_charge": {"+1": 16, "0": 16, "−1": 16}, "sites_with_both_even_charges,_by_the_stablest_at_the_conduction_edge": {"r²SCAN": {"−1": 10, "0": 5, "+1": 1}, "HSE06": {"−1": 15, "+1": 1}, "DD-PBE0": {"−1": 16}, "HISS": {"−1": 15, "0": 1}, "HSE06, relaxed": {"−1": 14, "+1": 1}}, "the level (+1/−1) from the conduction edge, in eV": {"sites": 15, "mean": {"r²SCAN": -0.35, "HSE06": -0.49, "DD-PBE0": -0.84, "HISS": -0.9, "HSE06, relaxed": -0.53}, "standard_deviation": {"r²SCAN": 0.31, "HSE06": 0.32, "DD-PBE0": 0.32, "HISS": 0.34, "HSE06, relaxed": 0.32}, "least": {"r²SCAN": -0.91, "HSE06": -1.1, "DD-PBE0": -1.45, "HISS": -1.59, "HSE06, relaxed": -1.14}, "most": {"r²SCAN": 0.26, "HSE06": 0.14, "DD-PBE0": -0.2, "HISS": -0.24, "HSE06, relaxed": 0.11}}, "the level (+1/0) from the conduction edge, in eV": {"sites": 14, "mean": {"r²SCAN": -0.4, "HSE06": -0.4, "DD-PBE0": -0.76, "HISS": -0.94, "HSE06, relaxed": -0.43}, "standard_deviation": {"r²SCAN": 0.29, "HSE06": 0.3, "DD-PBE0": 0.3, "HISS": 0.34, "HSE06, relaxed": 0.3}, "least": {"r²SCAN": -0.95, "HSE06": -0.9, "DD-PBE0": -1.25, "HISS": -1.43, "HSE06, relaxed": -0.95}, "most": {"r²SCAN": 0.05, "HSE06": 0.04, "DD-PBE0": -0.3, "HISS": -0.3, "HSE06, relaxed": 0.03}}, "the level (0/−1) from the conduction edge, in eV": {"sites": 15, "mean": {"r²SCAN": -0.18, "HSE06": -0.47, "DD-PBE0": -0.8, "HISS": -0.73, "HSE06, relaxed": -0.51}, "standard_deviation": {"r²SCAN": 0.36, "HSE06": 0.4, "DD-PBE0": 0.4, "HISS": 0.45, "HSE06, relaxed": 0.4}, "least": {"r²SCAN": -0.77, "HSE06": -1.15, "DD-PBE0": -1.49, "HISS": -1.52, "HSE06, relaxed": -1.18}, "most": {"r²SCAN": 0.46, "HSE06": 0.24, "DD-PBE0": -0.09, "HISS": 0.01, "HSE06, relaxed": 0.2}}, "the level (+1/−1) over the valence edge, in eV": {"sites": 15, "mean": {"r²SCAN": 0.82, "HSE06": 1.73, "DD-PBE0": 2.18, "HISS": 2.23, "HSE06, relaxed": 1.77}, "standard_deviation": {"r²SCAN": 0.27, "HSE06": 0.28, "DD-PBE0": 0.28, "HISS": 0.3, "HSE06, relaxed": 0.28}, "least": {"r²SCAN": 0.31, "HSE06": 1.19, "DD-PBE0": 1.63, "HISS": 1.64, "HSE06, relaxed": 1.22}, "most": {"r²SCAN": 1.21, "HSE06": 2.14, "DD-PBE0": 2.59, "HISS": 2.66, "HSE06, relaxed": 2.17}}, "the level (+1/0) over the valence edge, in eV": {"sites": 14, "mean": {"r²SCAN": 0.76, "HSE06": 1.82, "DD-PBE0": 2.25, "HISS": 2.19, "HSE06, relaxed": 1.87}, "standard_deviation": {"r²SCAN": 0.26, "HSE06": 0.26, "DD-PBE0": 0.26, "HISS": 0.31, "HSE06, relaxed": 0.25}, "least": {"r²SCAN": 0.19, "HSE06": 1.32, "DD-PBE0": 1.75, "HISS": 1.69, "HSE06, relaxed": 1.38}, "most": {"r²SCAN": 1.18, "HSE06": 2.25, "DD-PBE0": 2.69, "HISS": 2.78, "HSE06, relaxed": 2.29}}, "the level (0/−1) over the valence edge, in eV": {"sites": 15, "mean": {"r²SCAN": 0.98, "HSE06": 1.75, "DD-PBE0": 2.21, "HISS": 2.39, "HSE06, relaxed": 1.79}, "standard_deviation": {"r²SCAN": 0.34, "HSE06": 0.38, "DD-PBE0": 0.38, "HISS": 0.43, "HSE06, relaxed": 0.38}, "least": {"r²SCAN": 0.44, "HSE06": 1.18, "DD-PBE0": 1.63, "HISS": 1.71, "HSE06, relaxed": 1.21}, "most": {"r²SCAN": 1.45, "HSE06": 2.3, "DD-PBE0": 2.76, "HISS": 3.05, "HSE06, relaxed": 2.34}}, "the correlation energy U, which is the second electron's level less the first's, in eV": {"sites": 14, "mean": {"r²SCAN": 0.19, "HSE06": -0.09, "DD-PBE0": -0.07, "HISS": 0.17, "HSE06, relaxed": -0.11}, "standard_deviation": {"r²SCAN": 0.35, "HSE06": 0.42, "DD-PBE0": 0.43, "HISS": 0.53, "HSE06, relaxed": 0.42}, "least": {"r²SCAN": -0.38, "HSE06": -0.77, "DD-PBE0": -0.76, "HISS": -0.73, "HSE06, relaxed": -0.8}, "most": {"r²SCAN": 0.86, "HSE06": 0.68, "DD-PBE0": 0.72, "HISS": 1.13, "HSE06, relaxed": 0.66}}, "the formation energy at charge +1, in eV": {"sites": 15, "mean": {"r²SCAN": 5.08, "HSE06": 5.14, "DD-PBE0": 5.5, "HISS": 5.76, "HSE06, relaxed": 5.16}, "standard_deviation": {"r²SCAN": 0.5, "HSE06": 0.5, "DD-PBE0": 0.5, "HISS": 0.53, "HSE06, relaxed": 0.5}, "least": {"r²SCAN": 4.15, "HSE06": 4.25, "DD-PBE0": 4.6, "HISS": 4.85, "HSE06, relaxed": 4.27}, "most": {"r²SCAN": 5.92, "HSE06": 6.03, "DD-PBE0": 6.4, "HISS": 6.77, "HSE06, relaxed": 6.05}}, "the formation energy at charge 0, in eV": {"sites": 15, "mean": {"r²SCAN": 4.59, "HSE06": 4.65, "DD-PBE0": 4.66, "HISS": 4.73, "HSE06, relaxed": 4.64}, "standard_deviation": {"r²SCAN": 0.27, "HSE06": 0.28, "DD-PBE0": 0.29, "HISS": 0.31, "HSE06, relaxed": 0.28}, "least": {"r²SCAN": 4.2, "HSE06": 4.26, "DD-PBE0": 4.26, "HISS": 4.31, "HSE06, relaxed": 4.26}, "most": {"r²SCAN": 5.02, "HSE06": 5.13, "DD-PBE0": 5.14, "HISS": 5.27, "HSE06, relaxed": 5.12}}, "the formation energy at charge −1, in eV": {"sites": 16, "mean": {"r²SCAN": 4.39, "HSE06": 4.16, "DD-PBE0": 3.84, "HISS": 3.97, "HSE06, relaxed": 4.11}, "standard_deviation": {"r²SCAN": 0.21, "HSE06": 0.23, "DD-PBE0": 0.23, "HISS": 0.26, "HSE06, relaxed": 0.23}, "least": {"r²SCAN": 4.05, "HSE06": 3.8, "DD-PBE0": 3.47, "HISS": 3.58, "HSE06, relaxed": 3.77}, "most": {"r²SCAN": 4.79, "HSE06": 4.53, "DD-PBE0": 4.2, "HISS": 4.46, "HSE06, relaxed": 4.49}}, "the energy of filling the same site's vacancy from ½N₂, from charge 0 to −1, with electrons at the conduction edge, in eV": {"sites": 12, "mean": {"r²SCAN": 0.82, "HSE06": 0.82, "DD-PBE0": 0.45, "HISS": 0.18, "HSE06, relaxed": 0.79}, "standard_deviation": {"r²SCAN": 0.62, "HSE06": 0.62, "DD-PBE0": 0.63, "HISS": 0.71, "HSE06, relaxed": 0.61}, "least": {"r²SCAN": -0.11, "HSE06": -0.09, "DD-PBE0": -0.47, "HISS": -0.82, "HSE06, relaxed": -0.11}, "most": {"r²SCAN": 1.61, "HSE06": 1.55, "DD-PBE0": 1.2, "HISS": 1.27, "HSE06, relaxed": 1.51}, "note": "Those that have it needn't be typical."}, "the energy of filling the same site's vacancy from ½N₂, from charge +2 to −1, with electrons at the conduction edge, in eV": {"sites": 11, "mean": {"r²SCAN": 1.65, "HSE06": 1.32, "DD-PBE0": 0.3, "HISS": 0.11, "HSE06, relaxed": 1.21}, "standard_deviation": {"r²SCAN": 0.95, "HSE06": 1.02, "DD-PBE0": 1.04, "HISS": 1.17, "HSE06, relaxed": 1.03}, "least": {"r²SCAN": 0.49, "HSE06": 0.07, "DD-PBE0": -0.98, "HISS": -1.32, "HSE06, relaxed": -0.05}, "most": {"r²SCAN": 3.55, "HSE06": 3.39, "DD-PBE0": 2.38, "HISS": 2.4, "HSE06, relaxed": 3.3}, "note": "Those that have it needn't be typical."}}